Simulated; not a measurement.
{"fragment": "AlHCl2", "formula": "AlHCl2", "face": "Co(0001)", "about": "Part of a network of reactions for the thermal atomic layer deposition of Co on itself. The slab was cut from the crystal at rev-vdW-DF2's lattice (a = 2.478, c = 4.003 Å), and is 6.0 Å thick, with its lowest 50% of atoms held. It's a magnet in rev-vdW-DF2, with up to 1.7 μB on an atom, and the learned potentials that proposed its structures take no spin. In rev-vdW-DF2's tests of this slab with Cl, CO and an adatom, a finer k-mesh than the energies' moved an energy of adsorption by up to 0.02 eV (1.2%), a wider cell (where the site was the same) by 0.01 eV (0.7%), and more held layers by 0.02 eV (0.9%), where the percentages are of those energies' mean size. r²SCAN+rVV10 makes the clean slab a stronger magnet than rev-vdW-DF2 does (1.80 μB an atom against 1.67), and can stand apart on it: counted from CH₄ and H₂, it puts a C atom 0.67 eV higher, against at most 0.13 on the pure metals without spin.", "method": "Plane-wave PAW DFT. rev-vdW-DF2 made the structures and vibrations, from starts that learned potentials proposed, and r²SCAN+rVV10, optB88-vdW and RPBE are single points on those structures. optB88-vdW is close kin to rev-vdW-DF2, so their agreement shows little, and RPBE has no dispersion, so it binds large fragments too weakly. A star marks what is adsorbed. Each fragment is alone in its cell on a clean face, where a film that grows is crowded and rough. Energies are electronic, with no zero-point energy unless they say so. The slab is Co64, with its lowest 32 atoms held, in a cell of 0.85 nm² by 22.5 Å, with a dipole correction. Its k-mesh is 2×2 shifted for structures and 3×3 shifted for energies, which are extrapolated from a Gaussian smearing of 0.2 eV. Each energy had a search for lower electronic states. rev-vdW-DF2's also tested for a magnet, and the other methods have spin only where it found one. Free molecules and solids were relaxed in rev-vdW-DF2 too, in cells and meshes of their own, and each method has one cutoff for them and the slab. Atoms count as bonded within 1.22 times the sum of their covalent radii plus 0.1 Å, and hollows of different stacking aren't told apart. Wavenumbers are with the slab held still, so by the reduced mass the stretch of a bond to one of its atoms is too low, by up to about half where that atom is much the lighter.", "search": "The learned potential PET-MAD relaxed 112 starts, which were made by docking it at random sites. It then tried 64 changes to the lowest. Another learned potential relaxed 144 more starts. DFT relaxed 4 of the proposed structures.", "known_errors": ["Against 9 binding energies of H, O and small molecules on Ru, Rh and Ir, derived from measurements, the mean absolute error was 0.33 eV (29% of the mean size) in rev-vdW-DF2, 0.49 (43%) in r²SCAN+rVV10, 0.33 (29%) in optB88-vdW and 0.29 (25%) in RPBE. In rev-vdW-DF2, all of them were too strong. RPBE's error is mostly that of NH₃ and two alkanes, which it binds too weakly or not at all. In rev-vdW-DF2, 7 differences between them of over 0.2 eV (0.61 on average) were 25% off, and 100% had the right sign. So rev-vdW-DF2 missed our pass mark (0.2 eV and 25%, with differences under 50% off and 85% right in sign). Trends between faces are barely tested. No measured case had a halogen, a precursor or a large ligand, or was on Mo or a compound.", "In all 26 whole reactions that were checked against tabulated enthalpies (of metal halides, carbonyls and RuO₄), all four methods put the way from the gaseous precursor to the film too far uphill, by a mean 1.6 to 1.9 eV a molecule (47% to 57% of the mean size). Their spread doesn't show this error, and how it's shared among the steps is unknown.", "A random 75 early fragments were searched again, about three times as hard and from another seed. In rev-vdW-DF2 that found a state over 0.1 eV lower (3% of a mean formation energy) in 6 of them, by at most 0.8 eV. The larger ones among them had had about 50 to 65 starts on PET-MAD, where later ones have 112."], "first_starts_that_became_something_else_on_PET-MAD": {"AlCl2* + H*": 43, "AlCl* + Cl* + H*": 31, "Al* + 2 Cl* + H*": 15, "AlH* + 2 Cl*": 10, "others": 4}, "adsorption_energy_eV": {"reaction": "AlHCl2(g) → AlHCl2*", "rev-vdW-DF2": -1.81, "r²SCAN+rVV10": -2.08, "optB88-vdW": -1.73, "RPBE": -0.57, "range": "1.51 eV, 98% of their mean size (0.35 eV without RPBE)", "signs": "agree"}, "formation_energy_eV": {"reaction": "Al(solid) + 2 HCl(g) → AlHCl2* + 0.5 H2(g)", "rev-vdW-DF2": -3.48, "r²SCAN+rVV10": -3.76, "optB88-vdW": -3.64, "RPBE": -2.19, "range": "1.57 eV, 48% of their mean size (0.28 eV without RPBE)", "signs": "agree"}, "desorption": {"about": "Whole, by detailed balance with an ideal gas, assuming that every collision sticks with no barrier, on 15 sites a nm². It may react sooner. The adsorbate's atoms vibrate harmonically on a rigid slab, with imaginary modes and those under 50 cm⁻¹ raised to that, which understates the entropy of what is loosely bound.", "°C": [200, 300, 400], "rev-vdW-DF2_zero_point_change_on_adsorbing_eV": -0.0, "free_energy_of_adsorption_at_10_Pa_eV": {"rev-vdW-DF2": [-0.58, -0.33, -0.09], "r²SCAN+rVV10": [-0.85, -0.6, -0.36], "optB88-vdW": [-0.5, -0.26, -0.01], "RPBE": [0.66, 0.91, 1.15]}, "log10_rate_constant_per_s": {"rev-vdW-DF2": [-2.2, 1.0, 3.2], "r²SCAN+rVV10": [-5.1, -1.4, 1.1], "optB88-vdW": [-1.4, 1.6, 3.7], "RPBE": [11.0, 11.9, 12.4], "range": [16.1, 13.3, 11.3], "range_without_RPBE": [3.7, 3.0, 2.6]}}, "in_rev-vdW-DF2": {"bonded": "Al to 3 Co; Cl to 3 Co; Cl to 1 Co", "bonds_to_the_slab_Å": {"Al1–Co(s)": [2.34, 2.61, 2.71], "Cl2–Co(s)": [2.33, 2.37, 2.38], "Cl3–Co(s)": [2.43]}, "own_bonds_Å": {"Al1–Cl3": 2.3, "Al1–H4": 1.58}, "bader_charge_e": 0.0, "bader_charges_e": {"Al1": 1.92, "Cl2": -0.54, "Cl3": -0.71, "H4": -0.67}, "work_function_eV": {"clean": 5.21, "with_it": 5.23}, "d_band_centre_of_the_bonded_atoms_when_clean_eV": -1.39, "moment_of_the_cell_μB": {"clean": 106.89, "with_it": 106.03}, "largest_move_of_a_slab_atom_Å": 0.08, "wavenumbers_cm-1": "40 56 89 111 132 136 212 277 312 407 543 1885", "structure_Å": "Al1 0.00 0.00 2.07; Cl2 -1.74 2.42 1.90; Cl3 -2.00 -1.09 2.40; H4 0.56 0.36 3.51; Co(s) -1.71 -0.55 0.05; Co(s) 0.83 -0.54 -0.05; Co(s) -0.44 1.62 0.07; Co(s) -2.98 1.64 0.03; Co(s) -1.69 3.82 0.04"}, "doubts": ["Some of these results are doubtful; see the notes after them."], "notes_on_the_results": {"doubts": ["In DFT 3 of its 4 starts didn't stay whole, and the lowest of those became AlCl2* + H*, so this minimum may be a high and short-lived one, whose energy is no guide to how strongly the face binds it."]}, "run_times": ["a search for a fragment's poses with the learned potential PET-MAD (68 atoms): 546 s on 16 vCPUs (AMD EPYC).", "relaxations with a learned potential, and not DFT (68 atoms): 34 s on one shared H100.", "rev-vdW-DF2 relaxation of a slab, 5 runs (64 to 68 atoms): 82 to 849 s each on 16 vCPUs (AMD EPYC, Intel Xeon).", "rev-vdW-DF2 single point on a slab, with a search for lower electronic states, 3 runs (64 to 68 atoms): 138 to 413 s each on 16 vCPUs (Intel Xeon).", "r²SCAN+rVV10 single point on a slab, with a search for lower electronic states, 2 runs (64 to 68 atoms): 241 to 603 s each on 16 vCPUs (AMD EPYC, Intel Xeon).", "optB88-vdW single point on a slab, with a search for lower electronic states, 2 runs (64 to 68 atoms): 148 to 277 s each on 16 vCPUs (AMD EPYC, Intel Xeon).", "RPBE single point on a slab, with a search for lower electronic states, 2 runs (64 to 68 atoms): 124 to 162 s each on 16 vCPUs (AMD EPYC).", "rev-vdW-DF2 force constants of an adsorbate by finite differences in the DFT code (68 atoms): 589 s on 16 vCPUs (Intel Xeon)."]}